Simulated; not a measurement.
{"series": "Wet etching of Sn(OH)₃–OIn(OH)₂(H₂O), with 3 further water molecules", "what_changes": "the etchant", "about": "These values are gathered from the members' own records, and the series may have further members that aren't given here. A pair of members is compared in the methods that have both. The methods disagree on it if two put it in opposite orders, each by more than any stated margin, and it's otherwise too close to tell if one is within that margin. Signs are counted likewise. A percentage is null where the mean size is within the margin. Agreement between methods doesn't show that they're right.", "quantities": [{"quantity": "the free-energy barrier at 25 °C, in kJ/mol, as the largest rise from the separate reactants, their complex or an intermediate", "methods_and_checks": ["Each cluster is a free molecule, whose name gives the bond that breaks after a dash, or as atoms 1 and 2 of its SMILES, and one step's rate isn't a film's etch rate. The functionals' values are def2-TZVPD single points by PySCF 2.15.1, in SMD water unless another continuum is named, on B3LYP-D4's structures, which a learned potential proposed, and with B3LYP-D4's vibrations. Any CCSD(T) is Psi4 1.11's DLPNO, with MP2's correction to the basis limit and ωB97M-V's solvation. The separate reactants are the cluster alone, and the etchant with its waters, each at 1 mol/L but for water, which is pure. Every method's barrier is along the path whose top is the lowest found by ωB97M-V, though it may start from a minimum beside that path, and every method's highest free energy is on that same path, which needn't be the lowest by the other methods. These calculations missed their check against measurements. ωB97M-V's barriers are 13 kJ/mol (17%) off on average for molecules in water, and order 49 of 53 clearly different pairs rightly, but its differences are about as far off as the measured ones are large. Against films' etch rates it's 27 kJ/mol (30%) off for Si, Ge and their compounds, and 44 (54%) too low for metals' oxides. It orders only 24 of 35 clear pairs of films rightly, and wrongly makes nitride faster than silica in dilute HF, and Ge slower than Si in H₂O₂.", "A metal starts with at most four neighbours here, fewer than it has in many solids, and so may react far more easily than its film. Its levels include its uptake of water, which is taken to be fast, so they aren't like for like with a nonmetal's. It can take up only the case's own few waters, which it shares with any second metal, so it may still have too few.", {"for": ["OH⁻", "H₃O⁺ (hydrolysis)"], "about": "Water's own path also runs in such a bath, so a barrier above water's doesn't mean that this etchant slows the step."}, {"for": ["HF with H₃O⁺", "HCl"], "about": "The etchant's parts start together, and the cost of bringing them together from a dilute bath is left out."}], "members": [{"member": "water", "note": "Hydrolysis.", "ωB97M-V": 43.1, "PBE0-D3(BJ)": 47.3, "r²SCAN-D4": 44.9, "LC-ωPBE-D3(BJ)": 46.5, "ωB97M-V in C-PCM": 41.7}, {"member": "OH⁻", "note": "Hydrolysis.", "ωB97M-V": 50.7, "PBE0-D3(BJ)": 40.1, "r²SCAN-D4": 47.9, "LC-ωPBE-D3(BJ)": 48.3, "ωB97M-V in C-PCM": 48.9}, {"member": "H₃O⁺ (hydrolysis)", "note": "Hydrolysis.", "ωB97M-V": 56.5, "PBE0-D3(BJ)": 48.1, "r²SCAN-D4": 50.2, "LC-ωPBE-D3(BJ)": 54.6, "ωB97M-V in C-PCM": 53.6}, {"member": "HF", "note": "Binding first.", "ωB97M-V": 53.6, "PBE0-D3(BJ)": 47.7, "r²SCAN-D4": 53.1, "LC-ωPBE-D3(BJ)": 53.4, "ωB97M-V in C-PCM": 44.7}, {"member": "F⁻", "note": "Binding first.", "ωB97M-V": 57.1, "PBE0-D3(BJ)": 44.4, "r²SCAN-D4": 54.4, "LC-ωPBE-D3(BJ)": 53.6, "ωB97M-V in C-PCM": 53.6}, {"member": "HF₂⁻", "note": "Binding first.", "ωB97M-V": 68.6, "PBE0-D3(BJ)": 58.7, "r²SCAN-D4": 67.1, "LC-ωPBE-D3(BJ)": 69.5, "ωB97M-V in C-PCM": 75.3}, {"member": "HF with H₃O⁺", "note": "Binding first. Its zero leaves out the coming together of HF and H₃O⁺ from a dilute bath, whose free energy is +21 kJ/mol by ωB97M-V at 1 mol/L, from three waters round each.", "ωB97M-V": 50.8, "PBE0-D3(BJ)": 49.3, "r²SCAN-D4": 54.1, "LC-ωPBE-D3(BJ)": 53.4}, {"member": "H₃PO₄", "note": "Binding first.", "ωB97M-V": 62.9, "PBE0-D3(BJ)": 60.4, "r²SCAN-D4": 60.5, "LC-ωPBE-D3(BJ)": 62.5, "ωB97M-V in C-PCM": 73.4}, {"member": "HCl", "note": "Binding first. Its zero leaves out the coming together of Cl⁻ and H₃O⁺ from a dilute bath, whose free energy is +22 kJ/mol by ωB97M-V at 1 mol/L, from three waters round each.", "ωB97M-V": 50.4, "PBE0-D3(BJ)": 45.6, "r²SCAN-D4": 50.1, "LC-ωPBE-D3(BJ)": 51.1, "ωB97M-V in C-PCM": 41.4}, {"member": "H₂O₂, keeping its O–O bond", "note": "Binding first.", "ωB97M-V": 53.8, "PBE0-D3(BJ)": 40.9, "r²SCAN-D4": 51.0, "LC-ωPBE-D3(BJ)": 50.1, "ωB97M-V in C-PCM": 53.8}]}, {"quantity": "the path's highest free energy above the separate reactants at 25 °C, in kJ/mol", "methods_and_checks": ["Each cluster is a free molecule, whose name gives the bond that breaks after a dash, or as atoms 1 and 2 of its SMILES, and one step's rate isn't a film's etch rate. The functionals' values are def2-TZVPD single points by PySCF 2.15.1, in SMD water unless another continuum is named, on B3LYP-D4's structures, which a learned potential proposed, and with B3LYP-D4's vibrations. Any CCSD(T) is Psi4 1.11's DLPNO, with MP2's correction to the basis limit and ωB97M-V's solvation. The separate reactants are the cluster alone, and the etchant with its waters, each at 1 mol/L but for water, which is pure. Every method's barrier is along the path whose top is the lowest found by ωB97M-V, though it may start from a minimum beside that path, and every method's highest free energy is on that same path, which needn't be the lowest by the other methods. These calculations missed their check against measurements. ωB97M-V's barriers are 13 kJ/mol (17%) off on average for molecules in water, and order 49 of 53 clearly different pairs rightly, but its differences are about as far off as the measured ones are large. Against films' etch rates it's 27 kJ/mol (30%) off for Si, Ge and their compounds, and 44 (54%) too low for metals' oxides. It orders only 24 of 35 clear pairs of films rightly, and wrongly makes nitride faster than silica in dilute HF, and Ge slower than Si in H₂O₂.", "A metal starts with at most four neighbours here, fewer than it has in many solids, and so may react far more easily than its film. Its levels include its uptake of water, which is taken to be fast, so they aren't like for like with a nonmetal's. It can take up only the case's own few waters, which it shares with any second metal, so it may still have too few.", {"for": ["OH⁻", "H₃O⁺ (hydrolysis)"], "about": "Water's own path also runs in such a bath, so a barrier above water's doesn't mean that this etchant slows the step."}, {"for": ["HF with H₃O⁺", "HCl"], "about": "The etchant's parts start together, and the cost of bringing them together from a dilute bath is left out."}], "members": [{"member": "water", "ωB97M-V": -52.3, "PBE0-D3(BJ)": -35.1, "r²SCAN-D4": -62.5, "LC-ωPBE-D3(BJ)": -45.0, "ωB97M-V in C-PCM": -64.5}, {"member": "OH⁻", "ωB97M-V": -84.8, "PBE0-D3(BJ)": -66.5, "r²SCAN-D4": -91.9, "LC-ωPBE-D3(BJ)": -73.0, "ωB97M-V in C-PCM": -104.4}, {"member": "H₃O⁺ (hydrolysis)", "ωB97M-V": -72.4, "PBE0-D3(BJ)": -56.1, "r²SCAN-D4": -81.0, "LC-ωPBE-D3(BJ)": -64.7, "ωB97M-V in C-PCM": -90.0}, {"member": "HF", "ωB97M-V": -70.6, "PBE0-D3(BJ)": -47.5, "r²SCAN-D4": -77.9, "LC-ωPBE-D3(BJ)": -60.3, "ωB97M-V in C-PCM": -78.3}, {"member": "F⁻", "ωB97M-V": -46.5, "PBE0-D3(BJ)": -25.2, "r²SCAN-D4": -58.1, "LC-ωPBE-D3(BJ)": -31.6, "ωB97M-V in C-PCM": -69.4}, {"member": "HF₂⁻", "ωB97M-V": -55.9, "PBE0-D3(BJ)": -38.5, "r²SCAN-D4": -72.8, "LC-ωPBE-D3(BJ)": -45.6, "ωB97M-V in C-PCM": -71.7}, {"member": "HF with H₃O⁺", "ωB97M-V": -127.9, "PBE0-D3(BJ)": -104.5, "r²SCAN-D4": -129.7, "LC-ωPBE-D3(BJ)": -119.1, "ωB97M-V in C-PCM": -129.8}, {"member": "H₃PO₄", "ωB97M-V": -88.2, "r²SCAN-D4": -97.8, "LC-ωPBE-D3(BJ)": -82.3}, {"member": "HCl", "ωB97M-V": -100.7, "PBE0-D3(BJ)": -80.3, "r²SCAN-D4": -100.4, "LC-ωPBE-D3(BJ)": -91.4, "ωB97M-V in C-PCM": -122.6}, {"member": "H₂O₂, keeping its O–O bond", "ωB97M-V": -46.5, "PBE0-D3(BJ)": -38.6, "r²SCAN-D4": -65.2, "LC-ωPBE-D3(BJ)": -39.8, "ωB97M-V in C-PCM": -57.4}]}, {"quantity": "the free energy of the whole reaction with the neutral reagent, between separate molecules with no explicit water at 25 °C, in kJ/mol", "methods_and_checks": ["Each cluster is a free molecule, whose name gives the bond that breaks after a dash, or as atoms 1 and 2 of its SMILES, and one step's rate isn't a film's etch rate. The functionals' values are def2-TZVPD single points by PySCF 2.15.1, in SMD water unless another continuum is named, on B3LYP-D4's structures, which a learned potential proposed, and with B3LYP-D4's vibrations. Any CCSD(T) is Psi4 1.11's DLPNO, with MP2's correction to the basis limit and ωB97M-V's solvation. The separate reactants are the cluster alone, and the etchant with its waters, each at 1 mol/L but for water, which is pure.", "Against eight measured equilibria, ωB97M-V's net reactions are 28 kJ/mol (109%) too favourable for the four in which HF replaces a borate's OH, and 6 (47%) off on average for the rest.", {"for": ["HF"], "about": "Against the NBS tables (Wagman et al., J. Phys. Chem. Ref. Data 11, Suppl. 2, 1982), ωB97M-V in SMD hydrates a lone HF 14 kJ/mol (43%) too weakly, and a water 4 kJ/mol (16%) too strongly, which by itself makes the side with HF too high."}], "members": [{"member": "water", "ωB97M-V": -1.9, "PBE0-D3(BJ)": 1.1, "r²SCAN-D4": 1.7, "LC-ωPBE-D3(BJ)": -0.6, "CCSD(T)": 2.1, "ωB97M-V in C-PCM": 3.3}, {"member": "HF", "ωB97M-V": -26.0, "PBE0-D3(BJ)": -22.1, "r²SCAN-D4": -24.6, "LC-ωPBE-D3(BJ)": -26.1, "CCSD(T)": -18.6, "ωB97M-V in C-PCM": -17.2}, {"member": "H₃PO₄", "ωB97M-V": -5.4, "PBE0-D3(BJ)": -4.5, "r²SCAN-D4": -1.7, "LC-ωPBE-D3(BJ)": -6.5, "CCSD(T)": -2.0, "ωB97M-V in C-PCM": 4.8}, {"member": "HCl", "ωB97M-V": -55.6, "PBE0-D3(BJ)": -57.7, "r²SCAN-D4": -53.0, "LC-ωPBE-D3(BJ)": -52.2, "CCSD(T)": -50.6, "ωB97M-V in C-PCM": -46.8}, {"member": "H₂O₂, keeping its O–O bond", "ωB97M-V": 19.0, "PBE0-D3(BJ)": 21.5, "r²SCAN-D4": 17.8, "LC-ωPBE-D3(BJ)": 22.2, "CCSD(T)": 22.5, "ωB97M-V in C-PCM": 23.8}, {"member": "oxalic acid", "ωB97M-V": -3.9, "PBE0-D3(BJ)": -1.7, "r²SCAN-D4": -2.7, "LC-ωPBE-D3(BJ)": -2.4, "CCSD(T)": 1.2, "ωB97M-V in C-PCM": 0.5}], "agreement": {"margin": 4.0, "all methods": {"on_each_member's_sign": {"agree": 3, "disagree": 1, "too_close_to_tell": 2}, "on_each_pair's_order": {"agree": 12, "disagree": 1, "too_close_to_tell": 2}}, "PBE0-D3(BJ) against ωB97M-V": {"on_each_member's_sign": {"agree": 4, "disagree": 0, "too_close_to_tell": 2}, "on_each_pair's_order": {"agree": 12, "disagree": 0, "too_close_to_tell": 3}, "mean_difference": 1.73, "mean_absolute_difference_as_percent_of_the_mean_size": 13.1, "mean_absolute_difference_in_changes_between_members_as_percent_of_their_mean_size": 8.2}, "r²SCAN-D4 against ωB97M-V": {"on_each_member's_sign": {"agree": 3, "disagree": 0, "too_close_to_tell": 3}, "on_each_pair's_order": {"agree": 12, "disagree": 0, "too_close_to_tell": 3}, "mean_difference": 1.88, "mean_absolute_difference_as_percent_of_the_mean_size": 12.3, "mean_absolute_difference_in_changes_between_members_as_percent_of_their_mean_size": 7.4}, "LC-ωPBE-D3(BJ) against ωB97M-V": {"on_each_member's_sign": {"agree": 4, "disagree": 0, "too_close_to_tell": 2}, "on_each_pair's_order": {"agree": 12, "disagree": 0, "too_close_to_tell": 3}, "mean_difference": 1.37, "mean_absolute_difference_as_percent_of_the_mean_size": 9.5, "mean_absolute_difference_in_changes_between_members_as_percent_of_their_mean_size": 7.3}, "CCSD(T) against ωB97M-V": {"on_each_member's_sign": {"agree": 3, "disagree": 0, "too_close_to_tell": 3}, "on_each_pair's_order": {"agree": 12, "disagree": 0, "too_close_to_tell": 3}, "mean_difference": 4.73, "mean_absolute_difference_as_percent_of_the_mean_size": 25.4, "mean_absolute_difference_in_changes_between_members_as_percent_of_their_mean_size": 5.8}, "ωB97M-V in C-PCM against ωB97M-V": {"on_each_member's_sign": {"agree": 3, "disagree": 1, "too_close_to_tell": 2}, "on_each_pair's_order": {"agree": 12, "disagree": 0, "too_close_to_tell": 3}, "mean_difference": 7.03, "mean_absolute_difference_as_percent_of_the_mean_size": 37.7, "mean_absolute_difference_in_changes_between_members_as_percent_of_their_mean_size": 10.0}}}]}